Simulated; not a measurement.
{"formula": "La2InGaTe5", "space_group": "Cmc2_1", "property": "band gap", "method": {"name": "HSE06, without phonons or spin–orbit coupling, but for the values that name the coupling", "program": "dft", "known_error": "In our tests HSE06 closed several narrow gaps, of up to 0.3 eV, and an optical one of 0.75 eV. A zero can also be false where the real crystal has a lower symmetry."}, "notes": ["The calculation keeps the crystal's symmetry, so it could miss a gap that needs orbitals or charges to order, or atoms to pair."], "values": {"band_gap_eV": 0.0, "band_gap_with_spin_orbit_eV": 0.0}, "structure": {"cell": {"a": 4.437, "b": 19.673, "c": 13.108}, "sites": [["La", "4a", 0, 0.1124, 0], ["La", "4a", 0, 0.1292, 0.3715], ["In", "4a", 0, 0.2078, 0.6662], ["Ga", "4a", 0, 0.4348, 0.2299], ["Te", "4a", 0, 0.0444, 0.6184], ["Te", "4a", 0, 0.2863, 0.9984], ["Te", "4a", 0, 0.3201, 0.3382], ["Te", "4a", 0, 0.3648, 0.6809], ["Te", "4a", 0, 0.4958, 0.9033]], "relaxed_in": "r²SCAN+rVV10", "starting_structure": "a calculated one from the Alexandria database"}, "ground_state": {"method": "r²SCAN+rVV10", "program": "dft", "energy_above_hull_meV_per_atom": 90, "band_gap_eV": 0.0, "band_gap_with_spin_orbit_eV": 0.0, "magnetic_order": "none"}, "notes_on_the_results": {"notes": ["The valence and conduction bands overlap, by at least 0.23 eV.", "When HSE06 is made self-consistent with spin–orbit coupling, any gap is still under 0.05 eV."]}, "run_times": {"this_property": ["HSE06 single point with band energies (18 atoms, 24 k-points, bands at 6 k-points): 54 s on 32 vCPUs (AMD EPYC).", "HSE06+SOC single point with band energies (18 atoms, 24 k-points, bands at 1 k-point): 18 min on 8 vCPUs (AMD EPYC).", "Together these used 2.8 vCPU-hours."]}}